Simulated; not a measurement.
{"formula": "Y3CoAlS7", "space_group": "P6_3", "property": "surface energy and band edges", "of": {"face": "(1 1 -2 0)", "termination": "half a plane of S, with S at 0.16 Å, Y at 0.94 Å, YS at 1.30 Å, half a plane of S at 1.56 Å and Y at 2.86 Å beneath it as cut"}, "method": {"name": "r²SCAN on a slab", "program": "dft"}, "notes": ["The cut isn't flat, but goes round some atoms.", "The cut breaks 11.7 Y–S (2.76 to 3.01 Å) and 7.8 Co–S (2.43 to 2.56 Å) bonds per nm², for the two new faces together.", "The slab is bare and stoichiometric. A learned potential (PET-OMat) chose its cut and starting positions, from which r²SCAN relaxed it.", "The remaining notes are on the crystal's structure and ground state.", "r²SCAN can choose the wrong magnetic order, or give one to a crystal that really has none."], "caution": "Some of these results are doubtful; see the notes after them.", "values": {"surface_energy_J_per_m2": null, "ionisation_energy_eV": null, "electron_affinity_eV": null}, "structure": {"cell": {"a": 9.6, "c": 6.146}, "sites": [["Y", "6c", 0.1543, 0.3777, 0], ["Co", "2a", 0, 0, 0.3281], ["Al", "2b", "1/3", "2/3", 0.426], ["S", "2b", "1/3", "2/3", 0.7887], ["S", "6c", 0.0912, 0.5698, 0.2713], ["S", "6c", 0.1019, 0.2351, 0.5929]], "relaxed_in": "r²SCAN", "starting_structure": "a calculated one from the Materials Project", "slab": {"atoms": 96, "thickness_A": 19.2, "surface_cell": {"a": 6.15, "b": 16.64, "gamma": 90.0}}}, "ground_state": {"method": "r²SCAN", "program": "dft", "energy_above_hull_meV_per_atom": 29, "magnetic_order": "antiferromagnetic", "kind_of_order_is_decided_in_this_method": false}, "notes_on_the_results": {"notes": ["More than 3.5 Å below the face, neighbouring atoms move 1.2 Å against each other as the slab relaxes, so it may no longer be a piece of this crystal. So its figures are unreliable, and none is given as a value.", "The remaining notes are on the crystal's structure and ground state.", "In its magnetic order, a distortion shifts atoms by up to 0.02 Å, which is averaged out in the structure that is given.", "Without a U, the gap in r²SCAN of a compound with moments on an open d shell can be several times too narrow."], "on_the_method": {"known_error": "None applies, since it gives no value."}}, "run_times": {"this_property": ["The learned potential PET-OMat, first guess at the structure, which DFT may not use (48 atoms): 8 s on 4 vCPUs (Intel Xeon).", "The learned potential PET-OMat, screening and relaxations of candidate slabs, 5 runs: from 9 s (at most 96 atoms) to 6.3 min (at most 200 atoms, 6 faces) on 16 vCPUs, summing to 16 min.", "r²SCAN relaxation in a fixed cell, 8 runs (spin-polarised, cell with vacuum): from 2.4 min (48 atoms, 12 k-points, 7 steps) to 20 min (144 atoms, 8 k-points, 6 steps) on 16 vCPUs (AMD EPYC), summing to 81 min.", "r²SCAN relaxation in a fixed cell (240 atoms, 4 k-points, spin-polarised, cell with vacuum, 7 steps): 19 min on 32 vCPUs (AMD EPYC).", "r²SCAN single point, 15 runs (spin-polarised): from 40 s (48 atoms, 6 k-points, cell with vacuum) to 27 min (48 atoms, 280 k-points) on 16 vCPUs (AMD EPYC), summing to 99 min.", "r²SCAN single point, 5 runs (240 atoms, spin-polarised, cell with vacuum): from 19 min (6 k-points) to 63 min (20 k-points) on 32 vCPUs (AMD EPYC), summing to 3.1 h.", "r²SCAN single point with band energies, 5 runs (spin-polarised): from 25 s (48 atoms, 8 k-points, bands at 1 k-point) to 18 min (144 atoms, 10 k-points, bands at 17 k-points, cell with vacuum) on 16 vCPUs (AMD EPYC), summing to 45 min.", "r²SCAN single point with band energies (240 atoms, 6 k-points, bands at 14 k-points, spin-polarised, cell with vacuum): 36 min on 32 vCPUs (AMD EPYC).", "HSE06 single point with band energies (48 atoms, 8 k-points, bands at 2 k-points, spin-polarised): 4.7 min on 32 vCPUs (AMD EPYC).", "HSE06 single point, 2 runs (48 atoms, 6 k-points, spin-polarised, cell with vacuum): 8.3 to 8.5 min each on 16 vCPUs (AMD EPYC).", "HSE06 single point (96 atoms, 3 k-points, spin-polarised, cell with vacuum): 12 min on 32 vCPUs (AMD EPYC).", "Together these used 206 vCPU-hours.", "These runs were for 6 cuts of its faces together."]}}